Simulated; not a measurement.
{"formula": "MnFe2O4", "space_group": "Fd-3m", "property": "relaxed structure and ground state", "method": {"name": "r²SCAN", "program": "ABINIT 10.8.3", "in_general": "The crystal is relaxed with density functional theory in ABINIT, a plane-wave PAW code, using r²SCAN, a meta-GGA functional, with spin. DFT starts from a learned potential's guess (PET-MAD or PET-OMat) where that lies near the starting structure, and from the starting structure too where the guess goes far. A few collinear magnetic orders are tried wherever a moment survives, and the relaxation keeps the starting symmetry unless such an order lowers it. All this is at 0 K, for perfectly ordered crystals, without zero-point energy, spin–orbit coupling, a Hubbard U or long-range dispersion forces. ABINIT's PAW files are the JTH set, which was made with PBE.", "caveats": ["The ground state's runs didn't search the filling of the open d or f shell, so a state of lower energy, perhaps with a gap, may have been missed.", "With this program's PAW files, the formation energies of some oxides, nitrides and fluorides lay 0.04 to 0.07 eV per atom from another program's in tests.", "It is calculated as a normal spinel, with all the Mn on the tetrahedral sites. Real samples are partly inverted."]}, "values": {"volume_Å3_per_atom": 10.83, "density_g_per_cm3": 5.05, "formation_energy_eV_per_atom": -1.78, "band_gap_eV": 0.0, "magnetic_order": "ferrimagnetic", "net_spin_moment_μB_per_formula_unit": 5.0, "largest_atomic_spin_moment_μB": 3.86}, "structure": {"origin_choice": 2, "cell": {"a": 8.465}, "sites": [["Mn", "8a", 0.125, 0.125, 0.125], ["Fe", "16d", 0.5, 0.5, 0.5], ["O", "32e", 0.2592, 0.2592, 0.2592]], "relaxed_in": "r²SCAN", "starting_structure": "a measured one from the Crystallography Open Database", "before_relaxation": {"space_group": "Fd-3m", "origin_choice": 2, "cell": {"a": 8.498}, "sites": [["Mn", "8a", 0.125, 0.125, 0.125], ["Fe", "16d", 0.5, 0.5, 0.5], ["O", "32e", 0.2639, 0.2639, 0.2639]]}}, "measured": ["The calculation began from the structure of COD 1528316 (Antic et al., The Journal of Physical Chemistry B, 2004)."], "notes_on_the_results": {"notes": ["Relaxed MnFe₂O₄: space group Fd-3m, 14 atoms in the primitive cell, 10.83 Å³ per atom, 5.05 g/cm³", "Neighbours: Mn has 4 O at 1.97 Å [MnO₄ tetrahedron]. Fe has 6 O at 2.04 Å [FeO₆ octahedron, angles 86 to 94°]. O has 1 Mn at 1.97 Å and 3 Fe at 2.04 Å. The shortest Fe–Fe distance is 2.99 Å, Mn–Fe 3.51 Å and Mn–Mn 3.67 Å.", "Formation energy: −1.780 eV per atom, from antiferromagnetic δ-Mn (space group Im-3m, lower in r²SCAN than its usual form), ferromagnetic bcc Fe (space group Im-3m) and O₂ molecules.", "Magnetism: ferrimagnetic, with a net moment of 5.00 μB per formula unit (μ₀M = 0.768 T). Spins are parallel out to 2.99 Å, and opposed in all of the Fe–Mn pairs at 3.51 Å and in none of the Mn–Mn pairs at 3.67 Å. The moments within atomic spheres, whose radii are about 0.4 of each atom's shortest bond and so grow with it, are Mn −3.68, Fe 3.86, O 0.26 μB.", "This is the lowest state found from ten collinear starts. On the structure relaxed from parallel spins, rougher runs with fewer k-points give the states these energies in meV per Mn or Fe atom, by the share of pairs that are opposed: this order (none of Fe–Fe at 3.03 Å, all of Fe–Mn at 3.56 Å and none of Mn–Mn at 3.71 Å), −244; half of Fe–Fe at 3.03 Å, 3/4 of Fe–Mn at 3.56 Å and none of Mn–Mn at 3.71 Å, −200; 2/3 of Fe–Fe at 3.03 Å, half of Fe–Mn at 3.56 Å and half of Mn–Mn at 3.71 Å, −160; parallel, 0. With each relaxed and with the full k-points, this state lies 287 meV per Mn or Fe atom below parallel spins. The list leaves out further states, from −157 up.", "Band gap (r²SCAN): none, or under 0.05 eV, as the valence and conduction bands touch or nearly do. The density of states at the Fermi level, averaged over about 0.1 eV, is 0.03 per eV per atom. Its spin polarisation is 100%, in favour of the minority spin. It is a half-metal: the majority spin has a gap of 3.89 eV, with the Fermi level 0.85 eV above the gap's lower edge."]}, "run_times": {"this_calculation": ["ABINIT, r²SCAN single point, 15 runs (spin-polarised): from 2.3 min (14 atoms, 3×3×3 k-mesh, light settings) to 47 min (28 atoms, 54 k-points, light settings) on 16 vCPUs, summing to 3.3 h.", "The learned potential PET-OMat, finite-difference Hessian to precondition DFT's relaxation, 3 runs (14 atoms): 9 to 12 s each on 4 vCPUs, summing to 32 s.", "ABINIT, r²SCAN relaxation, 3 runs (14 atoms, spin-polarised): from 4.2 min (5×5×5 k-mesh, 1 step) to 22 min (4×4×4 k-mesh, 4 steps) on 16 vCPUs (AMD EPYC), summing to 45 min.", "ABINIT, r²SCAN single point with band energies (14 atoms, 7×7×7 k-mesh, bands at 168 k-points, spin-polarised): 14 min on 16 vCPUs (AMD EPYC).", "Together these used 68 vCPU-hours."]}}